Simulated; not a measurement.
{"series": "Liners between two crystals of Rh(111)", "what_changes": "the liner, which is one sheet, a film of about 1 nm, or a few such films", "about": "These values are gathered from the members' own records, and the series may have further members that aren't given here. A pair of members is compared in the methods that have both. The methods disagree on it if two put it in opposite orders, each by more than any stated margin, and it's otherwise too close to tell if one is within that margin. Signs are counted likewise. A percentage is null where the mean size is within the margin. Agreement between methods doesn't show that they're right.", "quantities": [{"quantity": "the specific resistance at 300 K, in fΩ m²", "methods_and_checks": [{"for": ["4 atomic planes of Al(111)", "4 atomic planes of Co(0001)", "4 atomic planes of HfN(001)", "4 atomic planes of Ir(111)", "4 atomic planes of Mo(110)", "4 atomic planes of Mo2N(001)", "4 atomic planes of Nb(110)", "4 atomic planes of NiAl(110)", "4 atomic planes of Re(0001)", "4 atomic planes of Ru(0001)", "4 atomic planes of RuAl(110)", "4 atomic planes of Ta(110)", "4 atomic planes of TaC(001)", "4 atomic planes of Ti(0001)", "4 atomic planes of TiC(001)", "4 atomic planes of TiN(001)", "4 atomic planes of W(110)", "4 atomic planes of W2N(001)", "4 atomic planes of ZrN(001)", "4 atomic planes of rock-salt TaN(001)", "6 atomic planes of Ta-terminated Ta2N(0001)", "7 atomic planes of N-terminated TiN(111)", "7 atomic planes of N-terminated WC-type TaN(0001)", "7 atomic planes of N-terminated rock-salt TaN(111)", "7 atomic planes of Ta-terminated WC-type TaN(0001)", "7 atomic planes of Ta-terminated rock-salt TaN(111)", "7 atomic planes of Ti-terminated TiN(111)", "one sheet of 2H-MoS2", "one sheet of graphene", "one sheet of h-BN"], "about": "Landauer transmission at zero bias between perfect leads, by plane-wave DFT, with every method on one structure. The value is 1/G − (1/G₁ + 1/G₂)/2, where G₁ and G₂ are the ballistic conductances of the two leads alone. This method missed its lab check. On sharp joins of 27 pairs of elemental metals, the main method differed from the resistances measured in cold, mostly sputtered multilayers by a factor of 1.8 on average, with 16 too high, and several off by over threefold. A magnet counted by a quarter of the sum of its two spins' resistances. Without the 4 pairs that mix most in those samples the mean factor was 1.6. Where two pairs' measurements differ by over 75%, it ordered them rightly 83% of the time. Through a layer of h-BN it was many orders of magnitude under the one measurement, whose transferred sheet may not have been in clean contact. We found no usable measurement for a conducting liner, a residue or a compound's join."}, {"for": ["about 10 Å of melt-quenched Ta2N", "about 10 Å of melt-quenched Ta3SiN2", "about 10 Å of melt-quenched TaN", "about 10 Å of melt-quenched Ti2ON", "about 10 Å of melt-quenched Ti3SiN4", "about 10 Å of melt-quenched TiN", "about 10 Å of melt-quenched W2C", "about 10 Å of melt-quenched W2N"], "about": "Landauer transmission at zero bias between perfect leads, by plane-wave DFT, with every method on one structure. The value is 1/G − (1/G₁ + 1/G₂)/2, where G₁ and G₂ are the ballistic conductances of the two leads alone. Each quenched film is another random sample. In our first ten, a film's three samples spanned a median 19% in resistance, and 5% (but up to 42%) in rigid work. So a difference of that size between members may be chance, however well the methods agree on it. This method missed its lab check. On sharp joins of 27 pairs of elemental metals, the main method differed from the resistances measured in cold, mostly sputtered multilayers by a factor of 1.8 on average, with 16 too high, and several off by over threefold. A magnet counted by a quarter of the sum of its two spins' resistances. Without the 4 pairs that mix most in those samples the mean factor was 1.6. Where two pairs' measurements differ by over 75%, it ordered them rightly 83% of the time. Through a layer of h-BN it was many orders of magnitude under the one measurement, whose transferred sheet may not have been in clean contact. We found no usable measurement for a conducting liner, a residue or a compound's join."}], "members": [{"member": "4 atomic planes of Al(111)", "note": "4:4:4 cells of Rh:Al:Rh, with their closest rows 0° apart and strains of up to 3.2%.", "r²SCAN": 0.937, "PBEsol": 0.928, "LAK": 0.979}, {"member": "4 atomic planes of Co(0001)"}, {"member": "4 atomic planes of HfN(001)", "note": "5:3:5 cells of Rh:HfN:Rh, with their closest rows of metal atoms 14° apart and strains of up to 1.9%.", "r²SCAN": 22.6, "PBEsol": 16.3, "LAK": 26.5}, {"member": "4 atomic planes of Ir(111)", "note": "4:4:4 cells of Rh:Ir:Rh, with their closest rows 0° apart and strains of up to 0.8%.", "r²SCAN": 0.0844, "PBEsol": 0.0754, "LAK": 0.107}, {"member": "4 atomic planes of Mo(110)", "note": "6:5:6 cells of Rh:Mo:Rh, with their closest rows 19° apart and strains of up to 3.0%.", "r²SCAN": 1.62, "PBEsol": 1.53, "LAK": 1.73}, {"member": "4 atomic planes of Mo2N(001)", "note": "15:5:15 cells of Rh:Mo2N:Rh, with their closest rows of metal atoms 4° apart and strains of up to 2.5%. Other forms, in r²SCAN: 2.09 (0.03 J/m² higher).", "r²SCAN": 2.36, "PBEsol": 2.2, "LAK": 2.49}, {"member": "4 atomic planes of Nb(110)", "note": "11:9:11 cells of Rh:Nb:Rh, with their closest rows 5° apart and strains of up to 0.4%.", "r²SCAN": 1.42, "PBEsol": 1.36, "LAK": 1.5}, {"member": "4 atomic planes of NiAl(110)", "note": "13:7:13 cells of Rh:NiAl:Rh, with their closest rows 0° apart and strains of up to 1.0%.", "r²SCAN": 1.09, "PBEsol": 1.1, "LAK": 1.09}, {"member": "4 atomic planes of Re(0001)", "note": "4:4:4 cells of Rh:Re:Rh, with their closest rows 0° apart and strains of up to 1.7%.", "r²SCAN": 1.21, "PBEsol": 1.15, "LAK": 1.42}, {"member": "4 atomic planes of Ru(0001)", "note": "4:4:4 cells of Rh:Ru:Rh, with their closest rows 0° apart and strains of up to 0.4%. Other forms, in r²SCAN: 0.461 (0.02 J/m² higher).", "r²SCAN": 0.483, "PBEsol": 0.477, "LAK": 0.491}, {"member": "4 atomic planes of RuAl(110)", "note": "10:5:10 cells of Rh:RuAl:Rh, with their closest rows 0° apart and strains of up to 3.2%.", "r²SCAN": 1.82, "PBEsol": 1.69, "LAK": 1.96}, {"member": "4 atomic planes of Ta(110)", "note": "11:9:11 cells of Rh:Ta:Rh, with their closest rows 5° apart and strains of up to 0.4%.", "r²SCAN": 1.49, "PBEsol": 1.41, "LAK": 1.57}, {"member": "4 atomic planes of TaC(001)", "note": "5:3:5 cells of Rh:TaC:Rh, with their closest rows of metal atoms 14° apart and strains of up to 2.9%.", "r²SCAN": 1.86, "PBEsol": 1.83, "LAK": 1.92}, {"member": "4 atomic planes of Ti(0001)", "note": "16:13:16 cells of Rh:Ti:Rh, with their closest rows 14° apart and strains of up to 1.0%.", "r²SCAN": 2.45, "PBEsol": 2.12, "LAK": 2.81}, {"member": "4 atomic planes of TiC(001)", "note": "15:10:15 cells of Rh:TiC:Rh, with their closest rows of metal atoms 4° apart and strains of up to 1.4%.", "r²SCAN": 3.21, "PBEsol": 2.97, "LAK": 3.33}, {"member": "4 atomic planes of TiN(001)", "note": "16:11:16 cells of Rh:TiN:Rh, with their closest rows of metal atoms 4° apart and strains of up to 1.6%.", "r²SCAN": 2.54, "PBEsol": 2.37, "LAK": 2.69}, {"member": "4 atomic planes of W(110)", "note": "6:5:6 cells of Rh:W:Rh, with their closest rows 19° apart and strains of up to 2.6%.", "r²SCAN": 2.07, "PBEsol": 1.95, "LAK": 2.23}, {"member": "4 atomic planes of W2N(001)", "note": "15:5:15 cells of Rh:W2N:Rh, with their closest rows of metal atoms 4° apart and strains of up to 2.0%. The W2N is partly rebuilt, with its atoms 0.2 Å from its crystal's sites on average, and up to 1.4 Å.", "r²SCAN": 2.66, "PBEsol": 2.49, "LAK": 2.82}, {"member": "4 atomic planes of ZrN(001)", "note": "5:3:5 cells of Rh:ZrN:Rh, with their closest rows of metal atoms 14° apart and strains of up to 1.6%.", "r²SCAN": 19.3, "PBEsol": 14.9, "LAK": 21.8}, {"member": "4 atomic planes of rock-salt TaN(001)", "note": "15:10:15 cells of Rh:TaN:Rh, with their closest rows of metal atoms 4° apart and strains of up to 2.2%. Other forms, in r²SCAN: 5.25 (0.01 J/m² higher).", "r²SCAN": 5.1, "PBEsol": 4.4, "LAK": 5.53}, {"member": "6 atomic planes of Ta-terminated Ta2N(0001)", "note": "4:3:4 cells of Rh:Ta2N:Rh, with their closest rows of metal atoms 30° apart and strains of up to 0.6%.", "r²SCAN": 1.29, "PBEsol": 1.23, "LAK": 1.33}, {"member": "7 atomic planes of N-terminated TiN(111)", "note": "9:7:9 cells of Rh:TiN:Rh, with their closest rows of metal atoms 19° apart and strains of up to 1.2%. Other forms, in r²SCAN: 2.01 (0.01 J/m² higher).", "r²SCAN": 2.2, "PBEsol": 2.02, "LAK": 2.3}, {"member": "7 atomic planes of N-terminated WC-type TaN(0001)", "note": "16:13:16 cells of Rh:TaN:Rh, with their closest rows of metal atoms 14° apart and strains of up to 1.0%. Other forms, in r²SCAN: 9.4 (0.01 J/m² higher).", "r²SCAN": 9.06, "PBEsol": 8.14, "LAK": 9.44}, {"member": "7 atomic planes of N-terminated rock-salt TaN(111)", "note": "4:3:4 cells of Rh:TaN:Rh, with their closest rows of metal atoms 30° apart and strains of up to 0.1%. At the TaN's face with the lower Rh, 2 of the outer plane's 3 Ta atoms in a repeat lie 1.9 Å out from their sites, beyond the outer N plane's mean height. So that face is N-terminated only as it was cut. Beneath that N plane, one level of the TaN is crossed by only 3 Ta–N bonds under 2.6 Å, for the crystal's 9. At the TaN's face with the upper Rh, 2 of the outer plane's 3 Ta atoms in a repeat lie 1.9 Å out from their sites, beyond the outer N plane's mean height. So that face is N-terminated only as it was cut. Beneath that N plane, one level of the TaN is crossed by only 3 Ta–N bonds under 2.6 Å, for the crystal's 9. The TaN is partly rebuilt, with its atoms 0.6 Å from its crystal's sites on average, and up to 1.9 Å. In r²SCAN its transmission changes by a factor of 7.3 within 0.1 eV of the Fermi level, so its resistance may be sensitive to the smearing and the functional.", "r²SCAN": 17.6, "PBEsol": 15.7, "LAK": 19.6}, {"member": "7 atomic planes of Ta-terminated WC-type TaN(0001)", "note": "16:13:16 cells of Rh:TaN:Rh, with their closest rows of metal atoms 14° apart and strains of up to 1.0%. In r²SCAN, PBEsol and LAK: under 1% of the channels pass, so this is tunnelling, for which the method gives only trends and orders of magnitude.", "r²SCAN": 50.4, "PBEsol": 45.1, "LAK": 49.7}, {"member": "7 atomic planes of Ta-terminated rock-salt TaN(111)", "note": "4:3:4 cells of Rh:TaN:Rh, with their closest rows of metal atoms 30° apart and strains of up to 0.1%. These values are for the TaN's ideal Ta face. The lowest form that we found with N moved out from beneath such a face (1 N at the upper face, where each plane has 3 sites) is 0.56 J/m² higher in r²SCAN (9% of that interface's work). So small a repeat can't show whether a smaller share would gain.", "r²SCAN": 1.26, "PBEsol": 1.17, "LAK": 1.32}, {"member": "7 atomic planes of Ti-terminated TiN(111)", "note": "9:7:9 cells of Rh:TiN:Rh, with their closest rows of metal atoms 19° apart and strains of up to 1.2%.", "r²SCAN": 1.59, "PBEsol": 1.56, "LAK": 1.63}, {"member": "about 10 Å of melt-quenched Ta2N", "note": "At least part of the film has crystallised: in its most ordered slice of 16 heavy atoms, the strongest Bragg peak off the normal has 0.93 of a lattice's amplitude, against 0.70 for random places. Of its 18 N atoms, the lower lead bonds to none and the upper to none. Other samples, in r²SCAN: 2.99 (0.12 J/m² higher) and 3.61 (1.23 J/m² higher).", "r²SCAN": 2.99, "PBEsol": 2.82, "LAK": 3.18}, {"member": "about 10 Å of melt-quenched Ta3SiN2", "note": "The film is disordered, apart from any layering: in its most ordered slice of 16 heavy atoms, the strongest Bragg peak off the normal has 0.80 of a lattice's amplitude, against 0.68 for random places. Of its 18 N atoms, the lower lead bonds to none and the upper to 1. Other samples, in r²SCAN: 3.45 (0.07 J/m² higher) and 4.15 (0.11 J/m² higher).", "r²SCAN": 3.2, "PBEsol": 2.97, "LAK": 3.38}, {"member": "about 10 Å of melt-quenched TaN", "note": "The film is partly ordered: in its most ordered slice of 16 heavy atoms, the strongest Bragg peak off the normal has 0.90 of a lattice's amplitude, against 0.70 for random places. Of its 31 N atoms, the lower lead bonds to 2 and the upper to none. Other samples, in r²SCAN: 5.31 (0.73 J/m² higher) and 4.67 (0.79 J/m² higher).", "r²SCAN": 6.05, "PBEsol": 5.19, "LAK": 6.91}, {"member": "about 10 Å of melt-quenched Ti2ON", "note": "The film is disordered, apart from any layering: in its most ordered slice of 16 heavy atoms, the strongest Bragg peak off the normal has 0.75 of a lattice's amplitude, against 0.69 for random places. Of its 17 O atoms, the lower lead bonds to none and the upper to none. Of its 17 N atoms, the lower lead bonds to none and the upper to 2. r²SCAN's resistance is with spin, and with moments of up to 0.3 μB at or near the film. Without spin the same structure has 5.45 fΩ m² (7% less). PBEsol and LDA lost those moments, which may be an artefact of r²SCAN, so the value without spin is the one to compare across methods. In PBEsol and LDA: some or all of the moments that the run started with faded. The largest moment between the leads is 0.3 μB in r²SCAN, 0.0 μB in PBEsol and 0.0 μB in LDA. Other samples, in r²SCAN: 8.77 (0.45 J/m² higher) and 6.02 (0.71 J/m² higher).", "r²SCAN": 5.85, "PBEsol": 4.77, "LDA": 4.68}, {"member": "about 10 Å of melt-quenched Ti3SiN4", "note": "The film is disordered, apart from any layering: in its most ordered slice of 16 heavy atoms, the strongest Bragg peak off the normal has 0.77 of a lattice's amplitude, against 0.69 for random places. Of its 32 N atoms, the lower lead bonds to 3 and the upper to 2. Other samples, in r²SCAN: 8.54 (0.08 J/m² higher) and 18 (0.25 J/m² higher).", "r²SCAN": 9.96, "PBEsol": 8.7, "LAK": 11.0}, {"member": "about 10 Å of melt-quenched TiN", "note": "The film is partly ordered: in its most ordered slice of 16 heavy atoms, the strongest Bragg peak off the normal has 0.87 of a lattice's amplitude, against 0.70 for random places. Of its 34 N atoms, the lower lead bonds to 2 and the upper to 4. Other samples, in r²SCAN: 6.57 (0.06 J/m² higher) and 6.32 (0.16 J/m² higher, and with moments of up to 0.2 μB).", "r²SCAN": 5.29, "PBEsol": 4.74, "LAK": 5.59}, {"member": "about 10 Å of melt-quenched W2C", "note": "The film is disordered, apart from any layering: in its most ordered slice of 16 heavy atoms, the strongest Bragg peak off the normal has 0.76 of a lattice's amplitude, against 0.70 for random places. Of its 20 C atoms, the lower lead bonds to 1 and the upper to 3. Other samples, in r²SCAN: 2.73 (0.02 J/m² higher) and 2.54 (0.35 J/m² higher).", "r²SCAN": 2.47, "PBEsol": 2.37, "LAK": 2.59}, {"member": "about 10 Å of melt-quenched W2N", "note": "The film is disordered, apart from any layering: in its most ordered slice of 16 heavy atoms, the strongest Bragg peak off the normal has 0.81 of a lattice's amplitude, against 0.70 for random places. Of its 20 N atoms, the lower lead bonds to 1 and the upper to 1. Other samples, in r²SCAN: 2.74 (0.04 J/m² higher) and 2.91 (0.12 J/m² higher).", "r²SCAN": 2.75, "PBEsol": 2.63, "LAK": 2.89}, {"member": "one sheet of 2H-MoS2", "note": "4:3:4 cells of Rh:MoS2:Rh, with their closest rows 30° apart and strains of up to 1.3%.", "r²SCAN": 1.82, "PBEsol": 1.76, "LAK": 1.82}, {"member": "one sheet of graphene", "note": "13:16:13 cells of Rh:C:Rh, with their closest rows (zigzag in the sheet) 14° apart and strains of up to 0.8%. The graphene is buckled or distorted, with its atoms 0.3 Å from its crystal's sites on average, and up to 0.6 Å. Other forms, in r²SCAN: 1.41 (0.01 J/m² higher).", "r²SCAN": 1.55, "PBEsol": 1.44, "LAK": 1.66}, {"member": "one sheet of h-BN", "note": "13:16:13 cells of Rh:BN:Rh, with their closest rows (zigzag in the sheet) 14° apart and strains of up to 1.8%. The h-BN is buckled or distorted, with its atoms 0.3 Å from its crystal's sites on average, and up to 0.7 Å.", "r²SCAN": 2.08, "PBEsol": 1.74, "LAK": 2.45}]}, {"quantity": "the work of adhesion (the least, where several interfaces were parted), in J/m²", "methods_and_checks": ["Plane-wave DFT, at 0 K, with the other methods as single points. Works of adhesion missed our lab check, on 12 similar pairs, nearly all with Cu. Clean cells at 0 K differed from the measurements, most of which were made hot, by 99% of their size on average (10 too high)."], "members": [{"member": "4 atomic planes of Al(111)", "note": "4:4:4 cells of Rh:Al:Rh, with their closest rows 0° apart and strains of up to 3.2%.", "r²SCAN": 5.09, "PBEsol": 5.19, "RPBE": 4.29}, {"member": "4 atomic planes of Co(0001)"}, {"member": "4 atomic planes of HfN(001)", "note": "5:3:5 cells of Rh:HfN:Rh, with their closest rows of metal atoms 14° apart and strains of up to 1.9%.", "r²SCAN": 3.27, "PBEsol": 2.88, "RPBE": 2.42}, {"member": "4 atomic planes of Ir(111)", "note": "4:4:4 cells of Rh:Ir:Rh, with their closest rows 0° apart and strains of up to 0.8%.", "r²SCAN": 4.8, "PBEsol": 5.16, "RPBE": 3.95}, {"member": "4 atomic planes of Mo(110)", "note": "6:5:6 cells of Rh:Mo:Rh, with their closest rows 19° apart and strains of up to 3.0%.", "r²SCAN": 4.88, "PBEsol": 5.12, "RPBE": 4.1}, {"member": "4 atomic planes of Mo2N(001)", "note": "15:5:15 cells of Rh:Mo2N:Rh, with their closest rows of metal atoms 4° apart and strains of up to 2.5%.", "r²SCAN": 3.5, "PBEsol": 3.72, "RPBE": 2.77}, {"member": "4 atomic planes of Nb(110)", "note": "11:9:11 cells of Rh:Nb:Rh, with their closest rows 5° apart and strains of up to 0.4%.", "r²SCAN": 5.14, "PBEsol": 5.33, "RPBE": 4.39}, {"member": "4 atomic planes of NiAl(110)", "note": "13:7:13 cells of Rh:NiAl:Rh, with their closest rows 0° apart and strains of up to 1.0%.", "r²SCAN": 4.14, "PBEsol": 4.34, "RPBE": 3.41}, {"member": "4 atomic planes of Re(0001)", "note": "4:4:4 cells of Rh:Re:Rh, with their closest rows 0° apart and strains of up to 1.7%.", "r²SCAN": 5.64, "PBEsol": 6.04, "RPBE": 4.83}, {"member": "4 atomic planes of Ru(0001)", "note": "4:4:4 cells of Rh:Ru:Rh, with their closest rows 0° apart and strains of up to 0.4%.", "r²SCAN": 5.09, "PBEsol": 5.49, "RPBE": 4.25}, {"member": "4 atomic planes of RuAl(110)", "note": "10:5:10 cells of Rh:RuAl:Rh, with their closest rows 0° apart and strains of up to 3.2%.", "r²SCAN": 4.44, "PBEsol": 4.74, "RPBE": 3.71}, {"member": "4 atomic planes of Ta(110)", "note": "11:9:11 cells of Rh:Ta:Rh, with their closest rows 5° apart and strains of up to 0.4%.", "r²SCAN": 5.61, "PBEsol": 5.74, "RPBE": 4.79}, {"member": "4 atomic planes of TaC(001)", "note": "5:3:5 cells of Rh:TaC:Rh, with their closest rows of metal atoms 14° apart and strains of up to 2.9%.", "r²SCAN": 3.06, "PBEsol": 3.38, "RPBE": 2.47}, {"member": "4 atomic planes of Ti(0001)", "note": "16:13:16 cells of Rh:Ti:Rh, with their closest rows 14° apart and strains of up to 1.0%.", "r²SCAN": 5.43, "PBEsol": 5.7, "RPBE": 4.68}, {"member": "4 atomic planes of TiC(001)", "note": "15:10:15 cells of Rh:TiC:Rh, with their closest rows of metal atoms 4° apart and strains of up to 1.4%.", "r²SCAN": 2.92, "PBEsol": 3.29, "RPBE": 2.32}, {"member": "4 atomic planes of TiN(001)", "note": "16:11:16 cells of Rh:TiN:Rh, with their closest rows of metal atoms 4° apart and strains of up to 1.6%.", "r²SCAN": 2.12, "PBEsol": 2.25, "RPBE": 1.4}, {"member": "4 atomic planes of W(110)", "note": "6:5:6 cells of Rh:W:Rh, with their closest rows 19° apart and strains of up to 2.6%.", "r²SCAN": 5.28, "PBEsol": 5.5, "RPBE": 4.5}, {"member": "4 atomic planes of W2N(001)", "note": "15:5:15 cells of Rh:W2N:Rh, with their closest rows of metal atoms 4° apart and strains of up to 2.0%. The W2N is partly rebuilt, with its atoms 0.2 Å from its crystal's sites on average, and up to 1.4 Å.", "r²SCAN": 4.13, "PBEsol": 4.25, "RPBE": 3.39}, {"member": "4 atomic planes of ZrN(001)", "note": "5:3:5 cells of Rh:ZrN:Rh, with their closest rows of metal atoms 14° apart and strains of up to 1.6%.", "r²SCAN": 2.82, "PBEsol": 2.45, "RPBE": 1.93}, {"member": "4 atomic planes of rock-salt TaN(001)", "note": "15:10:15 cells of Rh:TaN:Rh, with their closest rows of metal atoms 4° apart and strains of up to 2.2%.", "r²SCAN": 4.14, "PBEsol": 4.17, "RPBE": 3.19}, {"member": "6 atomic planes of Ta-terminated Ta2N(0001)", "note": "4:3:4 cells of Rh:Ta2N:Rh, with their closest rows of metal atoms 30° apart and strains of up to 0.6%.", "r²SCAN": 5.75, "PBEsol": 5.93, "RPBE": 4.95}, {"member": "7 atomic planes of N-terminated TiN(111)", "note": "9:7:9 cells of Rh:TiN:Rh, with their closest rows of metal atoms 19° apart and strains of up to 1.2%.", "r²SCAN": 2.0, "PBEsol": 2.46, "RPBE": 1.24}, {"member": "7 atomic planes of N-terminated WC-type TaN(0001)", "note": "16:13:16 cells of Rh:TaN:Rh, with their closest rows of metal atoms 14° apart and strains of up to 1.0%.", "r²SCAN": 2.54, "PBEsol": 2.84, "RPBE": 1.59}, {"member": "7 atomic planes of N-terminated rock-salt TaN(111)", "note": "4:3:4 cells of Rh:TaN:Rh, with their closest rows of metal atoms 30° apart and strains of up to 0.1%. At the TaN's face with the lower Rh, 2 of the outer plane's 3 Ta atoms in a repeat lie 1.9 Å out from their sites, beyond the outer N plane's mean height. So that face is N-terminated only as it was cut. Beneath that N plane, one level of the TaN is crossed by only 3 Ta–N bonds under 2.6 Å, for the crystal's 9. At the TaN's face with the upper Rh, 2 of the outer plane's 3 Ta atoms in a repeat lie 1.9 Å out from their sites, beyond the outer N plane's mean height. So that face is N-terminated only as it was cut. Beneath that N plane, one level of the TaN is crossed by only 3 Ta–N bonds under 2.6 Å, for the crystal's 9. The TaN is partly rebuilt, with its atoms 0.6 Å from its crystal's sites on average, and up to 1.9 Å. Its work is counted to the lower of two forms of the bare TaN, rebuilt or as cut, and so needn't be that of a quick cleavage. No cut within the TaN was tried, though one through its thinned Ta plane may well be weaker.", "r²SCAN": 1.94, "PBEsol": 1.37, "RPBE": 1.36}, {"member": "7 atomic planes of Ta-terminated WC-type TaN(0001)", "note": "16:13:16 cells of Rh:TaN:Rh, with their closest rows of metal atoms 14° apart and strains of up to 1.0%.", "r²SCAN": 5.75, "PBEsol": 5.95, "RPBE": 4.97}, {"member": "7 atomic planes of Ta-terminated rock-salt TaN(111)", "note": "4:3:4 cells of Rh:TaN:Rh, with their closest rows of metal atoms 30° apart and strains of up to 0.1%. These values are for the TaN's ideal Ta face. The lowest form that we found with N moved out from beneath such a face (1 N at the upper face, where each plane has 3 sites) is 0.56 J/m² higher in r²SCAN (9% of that interface's work). So small a repeat can't show whether a smaller share would gain.", "r²SCAN": 5.95, "PBEsol": 6.15, "RPBE": 5.12}, {"member": "7 atomic planes of Ti-terminated TiN(111)", "note": "9:7:9 cells of Rh:TiN:Rh, with their closest rows of metal atoms 19° apart and strains of up to 1.2%.", "r²SCAN": 5.5, "PBEsol": 5.61, "RPBE": 4.67}, {"member": "one sheet of 2H-MoS2", "note": "4:3:4 cells of Rh:MoS2:Rh, with their closest rows 30° apart and strains of up to 1.3%.", "r²SCAN+rVV10": 1.72, "rev-vdW-DF2": 1.49, "vdW-DF-cx": 1.72}, {"member": "one sheet of graphene", "note": "13:16:13 cells of Rh:C:Rh, with their closest rows (zigzag in the sheet) 14° apart and strains of up to 0.8%. The graphene is buckled or distorted, with its atoms 0.3 Å from its crystal's sites on average, and up to 0.6 Å.", "r²SCAN+rVV10": 1.41, "rev-vdW-DF2": 1.23, "vdW-DF-cx": 1.49}, {"member": "one sheet of h-BN", "note": "13:16:13 cells of Rh:BN:Rh, with their closest rows (zigzag in the sheet) 14° apart and strains of up to 1.8%. The h-BN is buckled or distorted, with its atoms 0.3 Å from its crystal's sites on average, and up to 0.7 Å.", "r²SCAN+rVV10": 0.85, "rev-vdW-DF2": 0.74, "vdW-DF-cx": 1.0}]}, {"quantity": "the least rigid work of separation that was found, in J/m²", "methods_and_checks": ["Plane-wave DFT, at 0 K, with the other methods as single points. Each quenched film is another random sample. In our first ten, a film's three samples spanned a median 19% in resistance, and 5% (but up to 42%) in rigid work. So a difference of that size between members may be chance, however well the methods agree on it. The stack is parted at the weakest rigid cut that was found, which may run through the film, along one of its faces or just inside a lead. The rigid work of separation leaves each half's atoms as they were. Works of adhesion missed our lab check, on 12 similar pairs, nearly all with Cu. Clean cells at 0 K differed from the measurements, most of which were made hot, by 99% of their size on average (10 too high)."], "members": [{"member": "about 10 Å of melt-quenched Ta2N", "note": "At least part of the film has crystallised: in its most ordered slice of 16 heavy atoms, the strongest Bragg peak off the normal has 0.93 of a lattice's amplitude, against 0.70 for random places. Of its 18 N atoms, the lower lead bonds to none and the upper to none. The cut leaves the film whole, and tears 12 Rh from the upper lead (whose planes have 12). Other samples, in r²SCAN: 3.46 and 3.42.", "r²SCAN": 3.47, "PBEsol": 3.84, "RPBE": 2.72}, {"member": "about 10 Å of melt-quenched Ta3SiN2", "note": "The film is disordered, apart from any layering: in its most ordered slice of 16 heavy atoms, the strongest Bragg peak off the normal has 0.80 of a lattice's amplitude, against 0.68 for random places. Of its 18 N atoms, the lower lead bonds to none and the upper to 1. The cut leaves the film whole, and tears 12 Rh from the upper lead (whose planes have 12). Other samples, in r²SCAN: 3.50 and 3.64.", "r²SCAN": 3.61, "PBEsol": 4.03, "RPBE": 2.88}, {"member": "about 10 Å of melt-quenched TaN", "note": "The film is partly ordered: in its most ordered slice of 16 heavy atoms, the strongest Bragg peak off the normal has 0.90 of a lattice's amplitude, against 0.70 for random places. Of its 31 N atoms, the lower lead bonds to 2 and the upper to none. The cut leaves the film whole, and tears 12 Rh from the upper lead (whose planes have 12). Other samples, in r²SCAN: 3.60 and 3.40.", "r²SCAN": 3.5, "PBEsol": 3.93, "RPBE": 2.78}, {"member": "about 10 Å of melt-quenched Ti2ON", "note": "The film is disordered, apart from any layering: in its most ordered slice of 16 heavy atoms, the strongest Bragg peak off the normal has 0.75 of a lattice's amplitude, against 0.69 for random places. Of its 17 O atoms, the lower lead bonds to none and the upper to none. Of its 17 N atoms, the lower lead bonds to none and the upper to 2. The cut leaves the film whole, and tears 12 Rh from the lower lead (whose planes have 12). Other samples, in r²SCAN: 3.47 and 3.54.", "r²SCAN": 3.46, "PBEsol": 3.88, "RPBE": 2.73}, {"member": "about 10 Å of melt-quenched Ti3SiN4", "note": "The film is disordered, apart from any layering: in its most ordered slice of 16 heavy atoms, the strongest Bragg peak off the normal has 0.77 of a lattice's amplitude, against 0.69 for random places. Of its 32 N atoms, the lower lead bonds to 3 and the upper to 2. The cut leaves the film whole, and tears 12 Rh from the upper lead (whose planes have 12). Other samples, in r²SCAN: 3.73 and 3.67.", "r²SCAN": 3.71, "PBEsol": 4.13, "RPBE": 2.97}, {"member": "about 10 Å of melt-quenched TiN", "note": "The film is partly ordered: in its most ordered slice of 16 heavy atoms, the strongest Bragg peak off the normal has 0.87 of a lattice's amplitude, against 0.70 for random places. Of its 34 N atoms, the lower lead bonds to 2 and the upper to 4. The cut leaves the film whole, and tears 12 Rh from the lower lead (whose planes have 12). Other samples, in r²SCAN: 2.96 and 3.72.", "r²SCAN": 3.6, "PBEsol": 4.01, "RPBE": 2.85}, {"member": "about 10 Å of melt-quenched W2C", "note": "The film is disordered, apart from any layering: in its most ordered slice of 16 heavy atoms, the strongest Bragg peak off the normal has 0.76 of a lattice's amplitude, against 0.70 for random places. Of its 20 C atoms, the lower lead bonds to 1 and the upper to 3. The cut leaves the film whole, and tears 12 Rh from the lower lead (whose planes have 12). Other samples, in r²SCAN: 3.69 and 3.73.", "r²SCAN": 3.69, "PBEsol": 4.11, "RPBE": 2.94}, {"member": "about 10 Å of melt-quenched W2N", "note": "The film is disordered, apart from any layering: in its most ordered slice of 16 heavy atoms, the strongest Bragg peak off the normal has 0.81 of a lattice's amplitude, against 0.70 for random places. Of its 20 N atoms, the lower lead bonds to 1 and the upper to 1. The cut leaves the film whole, and tears 12 Rh from the lower lead (whose planes have 12). Other samples, in r²SCAN: 3.69 and 3.77.", "r²SCAN": 3.72, "PBEsol": 4.14, "RPBE": 2.98}], "agreement": {"margin": 0.05, "all methods": {"on_each_member's_sign": {"agree": 8, "disagree": 0}, "on_each_pair's_order": {"agree": 21, "disagree": 0, "too_close_to_tell": 7}}, "PBEsol against r²SCAN": {"on_each_member's_sign": {"agree": 8, "disagree": 0}, "on_each_pair's_order": {"agree": 21, "disagree": 0, "too_close_to_tell": 7}, "mean_difference": 0.414, "mean_absolute_difference_as_percent_of_the_mean_size": 11.5, "mean_absolute_difference_in_changes_between_members_as_percent_of_their_mean_size": 13.1}, "RPBE against r²SCAN": {"on_each_member's_sign": {"agree": 8, "disagree": 0}, "on_each_pair's_order": {"agree": 21, "disagree": 0, "too_close_to_tell": 7}, "mean_difference": -0.739, "mean_absolute_difference_as_percent_of_the_mean_size": 20.5, "mean_absolute_difference_in_changes_between_members_as_percent_of_their_mean_size": 10.3}}}]}